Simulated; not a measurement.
{"formula": "LaGaO3", "space_group": "P4/mbm", "property": "band gap", "method": {"name": "HSE06, without phonons or spin–orbit coupling, but for the values that name the coupling", "program": "dft", "known_error": "In our tests on crystals other than halides to which it gave 4 to 6 eV, HSE06 missed 14 measured band gaps by 0.4 eV on average, nearly always too narrow, and 28 edges of absorption by as much, either way."}, "values": {"band_gap_eV": 4.72, "gap_type": "indirect", "valence_top_at": "Z", "conduction_bottom_at": "Γ", "least_direct_gap_eV": 5.0, "least_direct_gap_at": "Γ", "band_gap_with_spin_orbit_eV": 4.72}, "measured": ["Measured on LaGaO3 (orthorhombic perovskite, Pnma): band gap 4.4 eV.", "Measured on LaGaO3 (Pnma): band gap 4.4 eV."], "structure": {"cell": {"a": 5.464, "c": 3.935}, "sites": [["La", "2c", 0, 0.5, 0.5], ["Ga", "2a", 0, 0, 0], ["O", "2b", 0, 0, 0.5], ["O", "4g", 0.2061, 0.7061, 0]], "relaxed_in": "r²SCAN", "starting_structure": "a calculated one from the Alexandria database"}, "ground_state": {"method": "r²SCAN", "program": "dft", "energy_above_hull_meV_per_atom": 23, "band_gap_eV": 3.86, "magnetic_order": "none"}, "notes_on_the_results": {"notes": ["Spin–orbit coupling doesn't change the gap in r²SCAN on this structure, and so is taken not to change HSE06's.", "The remaining notes are on the crystal's structure and ground state.", "The crystal's relaxation began in space group Pmc2_1 with 10 atoms in the primitive cell, and ended within 0.03 Å of the higher symmetry of space group P4/mbm.", "The crystal lies 23 meV per atom above another structure of this formula, a measured one (COD 1526869) in space group Pnma."]}, "run_times": {"this_property": ["HSE06 single point with band energies (10 atoms, 54 k-points, bands at 5 k-points): 12 s on 16 vCPUs (AMD EPYC).", "r²SCAN+SOC single point with band energies (10 atoms, 72 k-points, with a search for the band edges over many further k-points): 8 s on 16 vCPUs (AMD EPYC).", "Together these used 5.3 vCPU-minutes.", "Of these, the runs added for a study of the band edges with spin–orbit coupling (methods run: r²SCAN+SOC) used 2.1 vCPU-minutes.", "A calculation may also rest on runs that weren't added for it."]}}